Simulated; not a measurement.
{"formula": "Cr3Am(BO3)4", "space_group": "C2", "property": "effective masses", "method": {"name": "r²SCAN+U without spin–orbit coupling or phonons, as the bare bands' conductivity masses, averaged over each edge's carriers at 300 K", "program": "The DFT code and BoltzTraP2 26.3.1"}, "notes": ["A carrier's mass is the harmonic mean over directions.", "The distance to the next band is the least at one k-point, among the states within 0.1 eV of the edge.", "A density-of-states mass is that of one band with both spins which would hold as many carriers.", "The moments are held in their order, which a real crystal may have lost at 300 K. Another order, even of nearly the same energy, can halve or double a heavy mass.", "Values are capped at 50 mₑ. A heavier mass is only rough, and the interpolation's noise can make it far too light.", "These masses can depend strongly on the U, and with the same U two codes differed by a quarter in one of our tests. Real carriers in such a crystal may hop as small polarons, which are left out.", "In reality an actinide's 5f bands are much changed by spin–orbit coupling and by correlation, which are left out, so the figures for any edge that is made of them are only a rough guide.", "Coordinates of k are in the reciprocal axes of the conventional cell.", "The remaining notes are on the crystal's structure and ground state.", "Nearly all the compounds of Am from which the hull is built are copies of like elements' compounds, so a missing competing phase is likelier than usual.", "A partly filled 5f shell has several states in r²SCAN, and a calculation can end in one that is up to 0.1 eV per atom above the lowest, with another gap and another ranking of the magnetic orders. An order of the 5f electrons can distort a crystal far more here than it really does: in our tests it strained a cubic one by 3.5%. In our tests against measurement, r²SCAN bound trivalent americium too weakly, by about 0.8 eV for each Am atom, and tetravalent by 0.4. So it can make americium divalent where it really isn't.", "The ground state's moments on americium are the spins alone, without the orbital moments that spin–orbit coupling brings. In trivalent americium, the usual kind, the orbital moment cancels the spin, so americium may really have no moment.", "r²SCAN puts the filled 5f levels of americium too high and the empty ones too low, so the real gap may be much wider than r²SCAN's, as it was by 1.5 to 2 eV in our tests of three dioxides.", "The ground state's two gaps alone don't show whether spin–orbit coupling has inverted the bands.", "With spin–orbit coupling a gap in r²SCAN+U is usually too narrow, unless the bands are inverted, so it needn't be nearer the real one than the gap without.", "r²SCAN+U can choose the wrong magnetic order, or give one to a crystal that really has none."], "caution": "Some of these results are doubtful; see the notes after them.", "values": {"electron_mass_mₑ": 45, "electron_masses_by_direction_mₑ": {"at 6° from c": 18, "at 6° from the normal to the bc plane": "over 50", "along b": "over 50"}, "electron_density_of_states_mass_mₑ": 15, "effective_density_of_conduction_states_at_300_K_per_cm3": 1.5e+21, "conduction_bottom_at": "zone-boundary point k = (0, 1, 0)", "distance_to_the_next_conduction_band_of_its_spin_eV": 1.82, "distance_to_the_conduction_bottom_of_the_other_spin_eV": 2.52, "hole_mass_mₑ": 13, "hole_masses_by_direction_mₑ": {"at 14° from [10−1]": 9.1, "along b": 11, "at 2° from [101]": 27}, "hole_density_of_states_mass_mₑ": 5.6, "effective_density_of_valence_states_at_300_K_per_cm3": 3.3e+20, "valence_top_at": "zone-boundary point k = (0, 1, 0)", "distance_to_the_next_valence_band_of_its_spin_eV": 0.02, "distance_to_the_valence_top_of_the_other_spin_eV": 1.51}, "structure": {"cell": {"a": 7.35, "b": 9.599, "c": 6.051, "beta": 112.33}, "sites": [["Cr", "2a", 0, 0, 0], ["Cr", "4c", 0.2242, 0.3312, 0.562], ["Am", "2a", 0, 0.5418, 0], ["B", "2b", 0, 0.055, 0.5], ["B", "2b", 0, 0.6115, 0.5], ["B", "4c", 0.2233, 0.274, 0.0614], ["O", "2b", 0, 0.1988, 0.5], ["O", "2b", 0, 0.4667, 0.5], ["O", "4c", 0.0715, 0.9824, 0.353], ["O", "4c", 0.0887, 0.6768, 0.3665], ["O", "4c", 0.1732, 0.346, 0.2242], ["O", "4c", 0.2073, 0.1339, 0.0274], ["O", "4c", 0.2123, 0.8534, 0.086]], "relaxed_in": "r²SCAN+U (U = 1 eV on Cr)", "starting_structure": "a guess, made by putting other elements into another crystal's structure, with its cell estimated from like compounds, by learned potentials and a fit to DFT's volumes"}, "ground_state": {"method": "r²SCAN+U", "program": "dft", "energy_above_hull_meV_per_atom": 14, "magnetic_order": "ferromagnetic", "kind_of_order_is_decided_in_this_method": false}, "notes_on_the_results": {"notes": ["Electrons, whose edge lies at the zone-boundary point k = (0, 1, 0): 18.2 mₑ at 6° from c, 91 at 6° from the normal to the bc plane and 1900 along b, with a harmonic mean of 45.2. Their density-of-states mass, that of one band with both spins which would hold as many carriers as all their valleys do, is 15.4 mₑ. At the edge's own wavevector, the next band of its spin lies 1.98 eV higher. Among the states within 0.1 eV of the edge, that vertical distance falls to about 1.82 eV. The other spin's edge lies about 2.52 eV higher.", "The gap of these bands, 0.66 eV, is well under HSE06's, 3.34, so their edges may be other states than the real ones, or have other shapes.", "The remaining notes are on the crystal's structure and ground state.", "The crystal's relaxation began in space group R32 with 20 atoms in the primitive cell, and didn't keep that symmetry.", "The magnetic order is undecided, since the lowest states are too close to rank with confidence."], "on_the_method": {"known_error": "We have no test on magnets or on bands as narrow as its electrons' and holes', whose masses depend strongly on the functional and the U, and whose real carriers often hop as small polarons."}}, "run_times": {"this_property": ["r²SCAN+U single point with band energies, 4 runs (20 atoms, 6×6×6 k-mesh, spin-polarised): from 56 s (bands at 91 k-points) to 2.6 min (bands at 320 k-points) on 16 vCPUs, summing to 7.2 min.", "BoltzTraP2, band interpolation and Boltzmann transport (20 atoms, 4 bands, 143 irreducible k-points): 5 s on 4 vCPUs (AMD EPYC).", "Together these used 1.9 vCPU-hours."]}}